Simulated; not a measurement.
{"formula": "Hg2Ge2As3P", "space_group": "C2", "property": "surface energy and work function", "of": {"face": "(1 1 0)", "terminations": ["half a plane of As, with Hg at 0.56 Å beneath it as cut", "half a plane of As, with Hg at 0.69 Å beneath it as cut"]}, "method": {"name": "r²SCAN+rVV10 on a slab", "program": "dft", "known_error": "In our r²SCAN tests, work functions were 0.2 eV too low on average and up to 0.7 (37 faces of 16 crystals), and five elements' mean surface energies within 21% of measurement; compounds' are untested."}, "notes": ["The surface stress is rough: in our test on one face of a metal, it went from 0.8 to 1.9 N/m with the mesh and the thickness.", "The cut leaves half of one plane on each side, and a face that ends in a whole plane can have very different values.", "The cut breaks 5.4 Hg–As (2.62 to 2.65 Å), 2.7 Ge–As (2.43 to 2.44 Å) and 2.7 Hg–P (2.53 Å) bonds per nm², for the two new faces together.", "The slab's two sides differ, so its energy and stress are their means, and any pair of numbers is in the order of the terminations.", "The slab is bare and stoichiometric. A learned potential (PET-OMat) chose its cut and starting positions, from which r²SCAN+rVV10 relaxed it, with its middle held. A reconstruction may have been missed, and no other thickness was tried.", "The values leave out spin–orbit coupling."], "caution": "Some of these results are doubtful; see the notes after them.", "values": {"mean_surface_energy_J_per_m2": 0.67, "work_function_eV": null, "mean_tensile_surface_stress_averaged_over_directions_N_per_m": 1.6, "outer_atoms_move_out_from_slab_middle_A": [{"As": -0.16}, {"As": -0.28}]}, "structure": {"cell": {"a": 12.597, "b": 5.904, "c": 5.866, "beta": 117.13}, "sites": [["Hg", "4c", 0.1197, 0, 0.8523], ["Ge", "4c", 0.1238, 0.5125, 0.3762], ["As", "2a", 0, 0.2838, 0], ["As", "4c", 0.2516, 0.2648, 0.7274], ["P", "2b", 0, 0.7226, 0.5]], "relaxed_in": "r²SCAN+rVV10", "starting_structure": "a calculated one from the Open Quantum Materials Database", "slab": {"atoms": 48, "thickness_A": 15.7, "surface_cell": {"a": 6.96, "b": 10.89, "gamma": 101.2}}}, "ground_state": {"method": "r²SCAN+rVV10", "program": "dft", "energy_above_hull_meV_per_atom": 44, "magnetic_order": "none"}, "notes_on_the_results": {"notes": ["The crystal has next to no gap, but the slab has one of 0.23 eV, and its Fermi level is taken at the middle of that. So its levels are unreliable, and aren't given as values.", "Relaxing forms new As–P bonds of 2.45 Å.", "It moves As atoms by up to 1.3 Å, so the values are of a face that has rearranged, and may no longer end as it was cut.", "Another cut of this face gives 0.7 J/m², as the mean of its two sides.", "The remaining notes are on the crystal's structure and ground state.", "The ground state's bands, in r²SCAN+rVV10, touch or overlap only slightly, and that functional can close a real gap."]}, "run_times": {"this_property": ["The learned potential PET-OMat, first guess at the structure, which DFT may not use (8 atoms): 7 s on 4 vCPUs (AMD EPYC).", "The learned potential PET-OMat, screening and relaxations of candidate slabs, 4 runs (at most 128 atoms): from 46 s (1 face) to 6.2 min (15 faces) on 16 vCPUs, summing to 9.1 min.", "r²SCAN+rVV10 relaxation in a fixed cell, 6 runs (cell with vacuum): from 57 s (24 atoms, 42 k-points, 6 steps) to 4.6 min (48 atoms, 24 k-points, 6 steps) on 16 vCPUs, summing to 14 min.", "r²SCAN+rVV10 single point, 10 runs: from 32 s (8 atoms, 1,040 k-points) to 1.9 min (16 atoms, 520 k-points) on 16 vCPUs, summing to 13 min.", "r²SCAN+rVV10 single point (16 atoms, 650 k-points): 4.2 min on 4 vCPUs (Intel Xeon 6975P-C).", "r²SCAN+rVV10 single point (8 atoms, 1,040 k-points): 4 s on one H100 GPU.", "r²SCAN+rVV10 single point with band energies, 3 runs (48 atoms, cell with vacuum): from 2.2 min (50 k-points, bands at 18 k-points) to 3.0 min (40 k-points, bands at 17 k-points) on 16 vCPUs (AMD EPYC), summing to 7.8 min.", "Together these used 12 vCPU-hours and 4 s of an H100.", "These runs were for 6 cuts of its faces together."]}}